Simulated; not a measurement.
{"formula": "AgTeO3", "space_group": "P2_1/c", "property": "effective masses", "method": {"name": "r²SCAN without spin–orbit coupling or phonons, as the bare bands' conductivity masses, averaged over each edge's carriers at 300 K", "program": "The DFT code and BoltzTraP2 26.3.1", "known_error": "We have no test on bands as narrow as its holes', whose masses depend strongly on the functional, and whose real carriers often hop as small polarons, while in our tests the electrons' masses of 12 semiconductors were 8% off HSE06's."}, "notes": ["A carrier's mass is the harmonic mean over directions.", "The distance to the next band is the least at one k-point, among the states within 0.1 eV of the edge.", "Spin–orbit coupling on its heavy atoms can change the masses markedly.", "Coordinates of k are in the reciprocal axes of the conventional cell.", "The remaining notes are on the crystal's structure and ground state.", "r²SCAN puts Cu's and Ag's filled d levels too high, so such a compound's gap is typically 0.8 to 1.5 eV too narrow, and can close."], "caution": "Some of these results are doubtful; see the notes after them.", "structure": {"cell": {"a": 5.963, "b": 11.628, "c": 9.058, "beta": 118.91}, "sites": [["Ag", "4e", 0.0689, 0.1749, 0.2188], ["Ag", "4e", 0.1051, 0.6427, 0.0351], ["Te", "4e", 0.4092, 0.1242, 0.0071], ["Te", "4e", 0.4282, 0.5747, 0.8128], ["O", "4e", 0.0894, 0.1871, 0.9395], ["O", "4e", 0.2743, 0.042, 0.4841], ["O", "4e", 0.2745, 0.5367, 0.445], ["O", "4e", 0.3597, 0.1459, 0.7751], ["O", "4e", 0.3884, 0.7399, 0.915], ["O", "4e", 0.4785, 0.0891, 0.2362]], "relaxed_in": "r²SCAN", "starting_structure": "a calculated one from the Materials Project"}, "values": {"electron_mass_mₑ": 2.3, "electron_masses_by_direction_mₑ": {"at 6° from a": 1.8, "at 6° from the normal to the ab plane": 2.6, "along b": 2.8}, "electron_density_of_states_mass_mₑ": 4.1, "effective_density_of_conduction_states_at_300_K_per_cm3": 2.1e+20, "conduction_bottom_at": "near k = (0.19, 0, −0.37)", "distance_to_the_next_conduction_band_eV": 0.0, "hole_mass_mₑ": 5.5, "hole_masses_by_direction_mₑ": {"at 19° from the normal to the bc plane": 4.8, "at 19° from c": 5.6, "along b": 6.1}, "hole_density_of_states_mass_mₑ": 9.3, "effective_density_of_valence_states_at_300_K_per_cm3": 7.1e+20, "valence_top_at": "zone-boundary point k = (0.5, 0, 0)", "distance_to_the_next_valence_band_eV": 0.0}, "ground_state": {"method": "r²SCAN", "program": "dft", "energy_above_hull_meV_per_atom": 0, "magnetic_order": "none"}, "notes_on_the_results": {"notes": ["HSE06 puts the valence top at Γ, so the holes' masses may differ from these."]}, "run_times": {"this_property": ["r²SCAN single point with band energies, 7 runs (40 atoms, 24 k-points): from 15 s (bands at 1 k-point) to 4.3 min (bands at 320 k-points) on 16 vCPUs (Intel Xeon), summing to 16 min.", "BoltzTraP2, band interpolation and Boltzmann transport (40 atoms, 15 bands, 645 irreducible k-points): 22 s on 4 vCPUs (AMD EPYC).", "Together these used 4.2 vCPU-hours."]}}